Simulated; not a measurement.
{"formula": "BaPtIn4", "space_group": "Pmma", "property": "orbital make-up of the electronic states", "method": {"name": "r²SCAN, with Löwdin's projections of the states", "program": "our DFT code", "known_error": "In our tests on 61 crystals, our DFT code and VASP agreed within 0.05 eV on a centre and 1 point on a share nine times in ten, but another choice of orbitals often changes a share by 10 to 60% of itself, and typically moves a centre by 0.1 eV, or by 0.3 for an early metal's d and 0.7 for a metal's p."}, "notes": ["Our DFT code projects the states on free atoms' orbitals, made orthogonal by Löwdin's method, and our own script averages over energy, so counts and shares are approximate.", "A shell's centre is the mean energy of the middle 80% of its filled states, over all its element's atoms, and its marks are the means around their 10% and 90% points. Its count includes its share of the bonds, so a formally empty shell has one too.", "Energies are from the Fermi level, and states are counted down to −12 eV, or −17 for Ba 5p, In 5s and In 5p. A shell may have gaps between its marks, so its centre is a mean and needn't be a level. Weight in a distant band can pull a mark far out, and the centre too.", "Densities of states are of both spins, and are converged to about 5%, except beside narrow peaks and in dips. Those at the Fermi level are averaged over about 0.1 eV, so beside a steep edge they take in its tail.", "The rest of the states lies in shells that aren't named, such as most elements' outer s, or in no orbital, as between the atoms. Most metals' empty p shells aren't projected on, so their neighbours' counts and shares take in part of that weight.", "The empty d shell of Ba is projected on for the shares, and not for the counts.", "The d shell of Ba is wide enough to take in part of the neighbours' states, so its weight at the Fermi level can be too high.", "These states are calculated without spin–orbit coupling, which would split Ba 5p, In 5p and Pt 5d."], "caution": "The crystal's structure or ground state is in some doubt; see the notes after the results.", "structure": {"cell": {"a": 8.588, "b": 4.463, "c": 8.273}, "sites": [["Ba", "2e", 0.25, 0, 0.4016], ["Pt", "2e", 0.25, 0, 0.8145], ["In", "2a", 0, 0, 0], ["In", "2f", 0.25, 0.5, 0.0621], ["In", "4j", 0.0655, 0.5, 0.712]], "relaxed_in": "r²SCAN", "starting_structure": "a calculated one from the Alexandria database"}, "values": {"filled_shells": {"Ba 5p": {"electrons_per_atom": 5.9, "centre_eV": -14.19, "lower_mark_eV": -14.4, "upper_mark_eV": -13.8}, "Pt 5d": {"electrons_per_atom": 9.0, "centre_eV": -3.74, "lower_mark_eV": -5.2, "upper_mark_eV": -2.2}, "In 5s": {"electrons_per_atom": 1.2, "centre_eV": -5.53, "lower_mark_eV": -8.8, "upper_mark_eV": -1.8}, "In 5p": {"electrons_per_atom": 2.1, "centre_eV": -3.25, "lower_mark_eV": -8.0, "upper_mark_eV": -0.8}}, "states_at_the_fermi_level_per_eV_per_atom": 0.28, "mean_states_per_eV_per_atom_in_ranges_from_the_fermi_level": {"−1.5 to 0 eV": 0.4, "−0.3 to 0 eV": 0.26, "0 to 0.3 eV": 0.33, "0 to 1.5 eV": 0.48}, "shares_at_the_fermi_level_percent": {"In 5p": 47, "In 5s": 21, "Ba 5d": 16, "Pt 5d": 11, "the rest": 5}, "states_at_the_fermi_level_per_eV_per_atom_of_its_element": {"Ba 5d": 0.26, "Pt 5d": 0.18, "In 5s": 0.087, "In 5p": 0.2}}, "ground_state": {"method": "r²SCAN", "program": "our DFT code", "energy_above_hull_meV_per_atom": 53, "magnetic_order": "none"}, "notes_on_the_results": {"notes": ["Within 1.5 eV of the Fermi level the density of states, per eV and atom and averaged over about 0.1 eV, is highest (0.70) at +1.25 eV. Within 1.5 eV of the Fermi level it is lowest (0.25) at −0.30 eV.", "The remaining notes are on the crystal's structure and ground state.", "Another structure of this formula, one built by analogy with a form of SrPtIn₄, in space group Cmcm, lies 35 meV per atom below the crystal."]}, "run_times": {"this_property": ["Our DFT code, r²SCAN single point with density of states, 2 runs (12 atoms, 160 k-points, 960-point k-mesh for the density of states): 40 to 43 s each on 16 vCPUs (Intel Xeon).", "Of these, the runs added for the analysis of the shells (methods run: r²SCAN) used 11 vCPU-minutes.", "Of these, the runs added for the analysis of the Fermi level (methods run: r²SCAN) used 11 vCPU-minutes.", "A calculation may also rest on runs that weren't added for it."]}}